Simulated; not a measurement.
{"formula": "AuSn", "space_group": "Cmcm", "property": "vacancy", "of": {"defect": "Sn vacancy", "charge": 0}, "method": {"name": "r²SCAN supercell, relaxed in a fixed cell", "program": "dft", "known_error": "In 25 pure metals the vacancy's energy was 0.3 eV from the measured one on average and up to 1.1 eV off; no alloy or metallic compound was checked, and of magnetic compounds only two oxides, whose O vacancies were 0.3 and 0.9 eV too high."}, "notes": ["It is in a supercell of 48 atoms that repeats every 11.0 Å.", "Its cell was run without spin, so no moment was looked for.", "In the compound the chemical potential of Sn is at most its element's, and wherever it is lower, the vacancy costs less by as much.", "The values leave out spin–orbit coupling."], "caution": "Some of these results are doubtful; see the notes after them.", "structure": {"cell": {"a": 4.032, "b": 10.955, "c": 4.01}, "sites": [["Au", "4c", 0, 0.0989, 0.25], ["Sn", "4c", 0, 0.3562, 0.25]], "relaxed_in": "r²SCAN", "starting_structure": "a calculated one from the Alexandria database"}, "values": {"formation_energy_with_its_atom_put_in_its_element_eV": 0.5, "the_same_with_no_atom_moved_eV": 0.88, "element_as": "grey Sn (space group Fd-3m)", "change_of_net_moment_muB": null}, "ground_state": {"method": "r²SCAN", "program": "dft", "energy_above_hull_meV_per_atom": 53, "magnetic_order": "none"}, "notes_on_the_results": {"notes": ["The energy with no atom moved is rough, since it adds the gain by relaxing as found on the relaxation's coarser k-points.", "Relaxing moves the nearest atoms: 7 Au by 0.04 to 0.26 Å outwards.", "The final run's finer k-points lowered the vacancy's energy by 0.14 eV, which is included. A learned potential (PET-OMat) gave DFT its first guess. It also pushed the atoms around this vacancy to look for other minima, and the lowest that it reached in that way led DFT to a higher form. Also relaxed: the same site from a pushed guess, 0.16 eV higher (its largest move is Au's 1.88 Å and its shortest new contact is Au–Au at 3.07 Å). That comparison is only on the relaxation's coarser k-points.", "The remaining notes are on the crystal's structure and ground state.", "The crystal lies 53 meV per atom above another structure of this formula, a measured one (COD 1510301) in space group P6_3/mmc."]}, "run_times": {"this_property": ["The learned potential PET-OMat, relaxations of a supercell with a vacancy (47 atoms, 1 defect position): 31 s on 16 vCPUs (AMD EPYC).", "r²SCAN relaxation in a fixed cell, 3 runs (16 k-points): from 38 s (47 atoms, 5 steps) to 66 s (47 atoms, 4 steps) on 16 vCPUs, summing to 2.4 min.", "r²SCAN single point, 2 runs (4 atoms): 6 s (192 k-points) and 17 s (1,728 k-points) on 4 vCPUs (AMD EPYC).", "r²SCAN single point, 3 runs: from 18 s (47 atoms, 16 k-points) to 3.1 min (48 atoms, 144 k-points) on 16 vCPUs (AMD EPYC), summing to 5.2 min.", "Together these used 2.2 vCPU-hours.", "Its runs, timed or not, include those on the perfect crystal, but not any shared ones behind its element's energy."]}}